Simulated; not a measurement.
{"property": "hyperfine couplings of a paramagnetic defect, as ESR and ENDOR would see them", "host": "monoclinic HfO₂", "formula": "HfO2", "defect": "Lu on a site of Hf next to Zr on a site of Hf", "symbol": "Lu_Hf–Zr_Hf", "charge": 0, "spin_S": "1/2", "method": "Every coupling is calculated by DFT, and not measured, in the plane-wave PAW program VASP 6.6.1 (a patched build), with the tensors as in Szász, Hornos, Marsman and Gali (Phys. Rev. B 88, 075202). Each is under its method's name: the screened hybrid HSE06; DD-PBE0, an unscreened hybrid with a share of 1/ε∞ = 0.22 of exact exchange (with ε∞ from r²SCAN in our DFT code); the meta-GGA r²SCAN; or the GGA PBEsol. With less exact exchange a trapped carrier tends to spread further. The cell has 144 sites, on r²SCAN's lattice from our DFT code, with the Γ point alone, a cutoff of 400 eV and the PAW files Hf_sv, Lu, O and Zr_sv_GW. The starting structure and the spin came from an earlier search over sites, shapes and spins, in r²SCAN and HSE06 in our DFT code. HSE06 relaxed it at that spin, aiming at forces under 0.05 eV/Å. Each method was then made self-consistent at that one structure and spin, from HSE06's orbitals. The contact term includes VASP's perturbative term for the core's polarisation at O, which VASP finds with a GGA's potential in every method. It leaves out the frozen core's polarisation at Hf, Lu and Zr. No quadrupole coupling is given for Lu and Hf, as the field gradient there depends too much on the PAW file or on spin–orbit coupling. The calculation is scalar-relativistic, with no spin–orbit coupling, and so has no g shift and no orbital term. It has no vibrations either. Nuclear spins, moments and abundances are from EasySpin's table, after Stone (IAEA INDC(NDS)-0658 and 0650).", "lab_check": "For nuclei other than transition-metal guests' own, the method passed its check against 73 measured couplings of 45 centres: HSE06's median error in a coupling's size was 7%, with 65 within 30%. DD-PBE0's was 7%, r²SCAN's 10% and PBEsol's 19%. HSE06's median error in 16 measured quadrupole couplings' sizes was 8%, and 58 of 71 centres had the point group of their source's model. Signs weren't checked, and many of the measured values were read from abstracts or from others' tables. Another 8 measured centres have no finished calculation.", "known_error": "In tests in HSE06 on a few centres, the largest coupling of the atom with the most spin changed by up to 7% in a cell twice as large (5 centres, in SiC, AlN, Si₃N₄ and HfO₂), by up to 3% with a higher cutoff and finer grids (9 centres), and by under 1% when relaxed further (10). In the first two of those tests, weaker couplings changed by up to 11% and 6%. All of those were at the Γ point. For five more centres in smaller cells of InGaZnO₄, In₂O₃ and ZnO, three of them at a mean-value point, the higher cutoff and finer grids changed none by over 4%. In narrower gaps the spin reaches further, and the errors are larger: for Se⁺ in Si, in PBEsol, 512 sites on a mesh changed the nearest Si's coupling by about 20%, and a weaker one by over a factor of two. Each PAW file was tested on a few small radicals or free ions, against all-electron X2C in PySCF in the same functional, with the coupling's operator by our own code. Each isotope below has VASP's error in a for the worst test with s-like spin, and for the worst with pure p or d spin, whose a comes from polarisation alone, where there was such a test. Those errors are percentages of the all-electron HSE06 value, and a positive one lies on the side away from zero. With p or d spin, much of r²SCAN's and PBEsol's difference from HSE06 in a is this error in the core's treatment, so b and the atoms' spins compare the functionals more fairly. The field gradients weren't tested in that way. Quadrupole couplings of B, Zn, Ga, Ge and In may be somewhat off. Searching 61 defects again, with three times the random moves, found a lower state at 7 of their 183 stable charges (4%).", "definitions": "Couplings are for H = S·A·I, with the state's whole spin S, and include the sign of the isotope's magnetic moment. The isotropic part a is the contact term. The axial part b is half of the dipolar principal value of largest size, so an axial tensor has a + 2b along its axis and a − b across it. At g = 2, 28.0 MHz splits a line by 1 mT. Vzz is the electric field gradient's principal value of largest size, and η is |Vxx − Vyy|/|Vzz|. In the methods other than HSE06, b and Vzz are from the principal values whose axes lie nearest to HSE06's. An atom's spin is the net spin, in electrons, of all the space that is nearer to it than to any other atom, so a vacancy's is shared among its neighbours. The parts by angular momentum are those within its PAW sphere, which misses much of a diffuse orbital and can take in some of a neighbour's. Places are in Å from the defect's middle. They and the axes are in the Cartesian frame of the primitive cell below. A small v is a vacancy.", "notes": ["A small a of Zr is rough, and wasn't used in finding the point group. The couplings were calculated with VASP's fine grid doubled. "], "structure_in_HSE06": {"in_words": "One Lu lies on a 7-fold site of Hf, with 7 O at 2.14 to 2.33 Å. One Zr lies on a 7-fold site of Hf, with 7 O at 2.01 to 2.27 Å. Those two atoms are 3.45 Å apart.", "atoms_as_element_x_y_z_spin": ["Lu 0.18 -1.12 -1.30 0.00", "Zr -0.18 1.12 1.30 0.00", "O 1.04 -0.33 0.62 0.02", "O 1.53 2.25 1.61 0.00", "O 2.08 -2.09 -1.04 0.02", "O 0.56 0.48 3.21 0.00", "O -0.83 2.63 -0.13 0.00", "O -1.76 0.00 2.30 0.00", "O -0.47 -2.58 -2.80 0.00", "O -1.40 0.13 -0.29 0.00", "O -0.91 -2.64 -0.08 0.00", "O 1.51 0.52 -2.06 0.80", "O -1.28 2.70 2.50 0.00", "O -0.87 0.06 -3.00 0.00"]}, "spin_on_all_atoms_by_element": {"HSE06": {"Hf": -0.03, "Lu": 0.0, "O": 1.03, "Zr": 0.0}, "DD-PBE0": {"Hf": -0.03, "Lu": 0.0, "O": 1.03, "Zr": 0.0}, "r²SCAN": {"Hf": -0.04, "Lu": 0.01, "O": 1.03, "Zr": 0.0}, "PBEsol": {"Hf": -0.04, "Lu": 0.01, "O": 1.03, "Zr": 0.0}}, "isotopes": {"¹⁷⁵Lu": {"I": "7/2", "γ/2π_MHz/T": 4.862, "Q_barn": 3.49, "natural_abundance_percent": 97.41, "tests_on_radicals": {"with pure d spin": "none", "with s-like spin": {"all_electron_a_in_HSE06_MHz": 5765, "VASP's_error_percent": {"HSE06": 9, "r²SCAN": 11, "PBEsol": 10}}, "VASP's_error_in_b_in_HSE06_percent": 13}}, "⁹¹Zr": {"I": "5/2", "γ/2π_MHz/T": -3.975, "Q_barn": -0.176, "natural_abundance_percent": 11.22, "tests_on_radicals": {"with pure d spin": {"all_electron_a_in_HSE06_MHz": 241, "VASP's_error_percent": {"HSE06": 16, "r²SCAN": 58}}, "with s-like spin": {"all_electron_a_in_HSE06_MHz": -255, "VASP's_error_percent": {"HSE06": -12, "r²SCAN": -9, "PBEsol": -10}}, "VASP's_error_in_b_in_HSE06_percent": 0}}, "¹⁷O": {"I": "5/2", "γ/2π_MHz/T": -5.774, "Q_barn": -0.0256, "natural_abundance_percent": 0.038, "tests_on_radicals": {"with s-like spin": {"all_electron_a_in_HSE06_MHz": -275, "VASP's_error_percent": {"HSE06": 3, "r²SCAN": 15, "PBEsol": 6}}, "with pure p spin": {"all_electron_a_in_HSE06_MHz": -58.8, "VASP's_error_percent": {"HSE06": 5, "r²SCAN": 69, "PBEsol": 19}}, "VASP's_error_in_b_in_HSE06_percent": 2}}, "¹⁷⁷Hf": {"I": "7/2", "γ/2π_MHz/T": 1.728, "Q_barn": 3.37, "natural_abundance_percent": 18.6, "tests_on_radicals": {"with pure d spin": "none", "with s-like spin": {"all_electron_a_in_HSE06_MHz": 511, "VASP's_error_percent": {"HSE06": 10, "r²SCAN": 10, "PBEsol": 12}}, "VASP's_error_in_b_in_HSE06_percent": -7}}}, "about_the_shells": "No symmetry was imposed on the runs. The approximate point group has those of the crystal's operations that keep the nearby atoms within 0.07 Å (0.2 Å in a flexible network, if its bonds match), and the main spins and their couplings within 15%, in HSE06 or on a mesh if one was run. Spins and tensors are averaged over it, since the supercell and its k-point often have less symmetry than the defect. Where they split like nuclei by more than that, the group found is too low. A shell is the nuclei of one element that lie about as far from the defect's middle and whose principal values match within about 5% of the largest, by symmetry or by chance. Its values are their mean, and its place, neighbours and axis are those of one of them. Only the defect's own atoms, those with the most spin and the most strongly coupled are given, and none that lies nearly as close to the defect's image in the next cell. The values are for one frozen structure, whose spin can be gathered on fewer atoms than ESR finds. A real centre that hops or tunnels between like distortions shows their average, and one on another of the host's sites may differ.", "approximate_point_group": "C1", "shells": [{"nucleus": "¹⁷⁵Lu", "count": 1, "role": "the defect's own", "place_Å": "0.18 -1.12 -1.30", "from_the_nearest_atom_with_the_most_spin_Å": 2.25, "neighbours": "7 O at 2.14 to 2.33 Å", "spin_on_each_atom": {"HSE06": -0.002, "DD-PBE0": -0.001, "r²SCAN": 0.009, "PBEsol": 0.011}, "spin_in_its_sphere_in_HSE06": {"s": -0.001, "p": -0.001, "d": -0.006, "f": 0.004}, "isotropic_a_MHz": {"HSE06": -32.5, "DD-PBE0": -31.7, "r²SCAN": -21.4, "PBEsol": -19.5}, "axial_b_MHz": {"HSE06": -1.05, "DD-PBE0": -0.95, "r²SCAN": 2.07, "PBEsol": 2.35}, "principal_values_in_HSE06_MHz": [-34.6, -32.1, -30.7], "axis_of_b_in_HSE06": "0.71 0.70 0.02"}, {"nucleus": "⁹¹Zr", "count": 1, "role": "the defect's own", "place_Å": "-0.18 1.12 1.30", "from_the_nearest_atom_with_the_most_spin_Å": 3.8, "neighbours": "7 O at 2.01 to 2.27 Å", "spin_on_each_atom": {"HSE06": -0.001, "DD-PBE0": -0.001, "r²SCAN": -0.002, "PBEsol": -0.002}, "spin_in_its_sphere_in_HSE06": {"d": -0.001}, "isotropic_a_MHz": {"HSE06": 0.35, "DD-PBE0": 0.38, "r²SCAN": 0.7, "PBEsol": 1.15}, "axial_b_MHz": {"HSE06": -0.08, "DD-PBE0": -0.08, "r²SCAN": -0.05, "PBEsol": -0.03}, "principal_values_in_HSE06_MHz": [0.46, 0.4, 0.18], "axis_of_b_in_HSE06": "-0.36 0.23 0.90", "quadrupole_coupling_eQVzz/h_MHz": {"HSE06": -24.5, "DD-PBE0": -24.5, "r²SCAN": -24.4, "PBEsol": -24.0}, "η_in_HSE06": 0.22}, {"nucleus": "¹⁷O", "count": 1, "role": "the one with the most spin in HSE06", "place_Å": "1.51 0.52 -2.06", "neighbours": "2 Hf at 2.11 to 2.21 Å and 1 Lu at 2.25 Å", "spin_on_each_atom": {"HSE06": 0.803, "DD-PBE0": 0.781, "r²SCAN": 0.637, "PBEsol": 0.458}, "spin_in_its_sphere_in_HSE06": {"s": 0.011, "p": 0.642}, "isotropic_a_MHz": {"HSE06": -43.7, "DD-PBE0": -40.8, "r²SCAN": -75.2, "PBEsol": -16.8}, "core's_part_of_a_in_HSE06_MHz": 101, "axial_b_MHz": {"HSE06": -120, "DD-PBE0": -117, "r²SCAN": -96.4, "PBEsol": -67.2}, "principal_values_in_HSE06_MHz": [-283, 76.3, 75.4], "axis_of_b_in_HSE06": "-0.48 0.70 0.54", "quadrupole_coupling_eQVzz/h_MHz": {"HSE06": -14.3, "DD-PBE0": -13.9, "r²SCAN": -11.1, "PBEsol": -7.25}, "η_in_HSE06": 0.09}, {"nucleus": "¹⁷O", "count": 1, "place_Å": "1.95 2.99 -1.03", "from_the_nearest_atom_with_the_most_spin_Å": 2.7, "neighbours": "3 Hf at 2.04 to 2.17 Å", "spin_on_each_atom": {"HSE06": 0.071, "DD-PBE0": 0.076, "r²SCAN": 0.092, "PBEsol": 0.094}, "spin_in_its_sphere_in_HSE06": {"s": 0.002, "p": 0.064}, "isotropic_a_MHz": {"HSE06": -11.3, "DD-PBE0": -10.9, "r²SCAN": -15.0, "PBEsol": -6.04}, "core's_part_of_a_in_HSE06_MHz": 10.4, "axial_b_MHz": {"HSE06": -12.3, "DD-PBE0": -13.1, "r²SCAN": -15.3, "PBEsol": -14.6}, "principal_values_in_HSE06_MHz": [-36.0, 1.27, 0.8], "axis_of_b_in_HSE06": "0.42 0.91 0.02", "quadrupole_coupling_eQVzz/h_MHz": {"HSE06": -1.45, "DD-PBE0": -1.51, "r²SCAN": -1.63, "PBEsol": -1.46}, "η_in_HSE06": 0.51}, {"nucleus": "¹⁷O", "count": 1, "place_Å": "1.85 -0.36 -4.57", "from_the_nearest_atom_with_the_most_spin_Å": 2.69, "neighbours": "3 Hf at 2.04 to 2.20 Å", "spin_on_each_atom": {"HSE06": 0.062, "DD-PBE0": 0.066, "r²SCAN": 0.078, "PBEsol": 0.08}, "spin_in_its_sphere_in_HSE06": {"s": 0.002, "p": 0.057}, "isotropic_a_MHz": {"HSE06": -11.7, "DD-PBE0": -11.2, "r²SCAN": -14.4, "PBEsol": -6.75}, "core's_part_of_a_in_HSE06_MHz": 9.2, "axial_b_MHz": {"HSE06": -10.9, "DD-PBE0": -11.5, "r²SCAN": -13.1, "PBEsol": -12.4}, "principal_values_in_HSE06_MHz": [-33.6, -1.01, -0.51], "axis_of_b_in_HSE06": "-0.19 -0.07 0.98", "quadrupole_coupling_eQVzz/h_MHz": {"HSE06": -1.69, "DD-PBE0": -1.73, "r²SCAN": -1.73, "PBEsol": -1.5}, "η_in_HSE06": 0.86}, {"nucleus": "¹⁷⁷Hf", "count": 1, "place_Å": "3.28 1.63 -1.76", "from_the_nearest_atom_with_the_most_spin_Å": 2.11, "neighbours": "7 O at 2.04 to 2.20 Å", "spin_on_each_atom": {"HSE06": -0.015, "DD-PBE0": -0.015, "r²SCAN": -0.015, "PBEsol": -0.011}, "spin_in_its_sphere_in_HSE06": {"s": -0.001, "p": -0.001, "d": -0.016}, "isotropic_a_MHz": {"HSE06": -19.9, "DD-PBE0": -19.4, "r²SCAN": -18.2, "PBEsol": -13.1}, "axial_b_MHz": {"HSE06": -0.77, "DD-PBE0": -0.73, "r²SCAN": -0.61, "PBEsol": -0.36}, "principal_values_in_HSE06_MHz": [-21.5, -19.8, -18.5]}, {"nucleus": "¹⁷⁷Hf", "count": 1, "place_Å": "0.66 1.19 -3.98", "from_the_nearest_atom_with_the_most_spin_Å": 2.21, "neighbours": "7 O at 2.04 to 2.21 Å", "spin_on_each_atom": {"HSE06": -0.012, "DD-PBE0": -0.012, "r²SCAN": -0.012, "PBEsol": -0.009}, "spin_in_its_sphere_in_HSE06": {"p": -0.001, "d": -0.012}, "isotropic_a_MHz": {"HSE06": -14.6, "DD-PBE0": -14.2, "r²SCAN": -13.6, "PBEsol": -10.4}, "axial_b_MHz": {"HSE06": -0.68, "DD-PBE0": -0.66, "r²SCAN": -0.57, "PBEsol": -0.34}, "principal_values_in_HSE06_MHz": [-16.0, -14.4, -13.5], "axis_of_b_in_HSE06": "0.36 -0.51 0.78"}, {"nucleus": "¹⁷O", "count": 1, "place_Å": "2.08 -2.09 -1.04", "from_the_nearest_atom_with_the_most_spin_Å": 2.86, "neighbours": "2 Hf at 2.00 to 2.09 Å and 1 Lu at 2.14 Å", "spin_on_each_atom": {"HSE06": 0.023, "DD-PBE0": 0.026, "r²SCAN": 0.041, "PBEsol": 0.048}, "spin_in_its_sphere_in_HSE06": {"s": 0.001, "p": 0.021}, "isotropic_a_MHz": {"HSE06": -4.42, "DD-PBE0": -4.47, "r²SCAN": -7.57, "PBEsol": -4.36}, "core's_part_of_a_in_HSE06_MHz": 3.44, "axial_b_MHz": {"HSE06": -4.29, "DD-PBE0": -4.69, "r²SCAN": -6.91, "PBEsol": -7.53}, "principal_values_in_HSE06_MHz": [-13.0, -0.18, -0.07], "axis_of_b_in_HSE06": "0.06 0.83 -0.56", "quadrupole_coupling_eQVzz/h_MHz": {"HSE06": 1.03, "DD-PBE0": 1.06, "r²SCAN": 1.2, "PBEsol": 1.17}, "η_in_HSE06": 0.2}], "agreement_between_methods": {"about": "Each is against HSE06. The overlap is 1 − Σ|s − s′|/Σ(|s| + |s′|) over all atoms, and is 1 where their spins are the same. The counts and the mean are over the shells above that have a principal value of 5 MHz or more in HSE06, and the mean is of the changes' sizes, in the principal value whose axis lies nearest to that of HSE06's largest. DD-PBE0 has nearly HSE06's share of exact exchange in this host, so their agreement is little test.", "DD-PBE0": {"overlap_of_the_atoms'_spins": 0.98, "shells_with_the_same_sign_of_a": "7 of 7", "same_strongest_shell": true, "mean_change_in_the_largest_principal_value_percent": 3}, "r²SCAN": {"overlap_of_the_atoms'_spins": 0.84, "shells_with_the_same_sign_of_a": "7 of 7", "same_strongest_shell": true, "mean_change_in_the_largest_principal_value_percent": 26}, "PBEsol": {"overlap_of_the_atoms'_spins": 0.66, "shells_with_the_same_sign_of_a": "7 of 7", "same_strongest_shell": true, "mean_change_in_the_largest_principal_value_percent": 32}}, "host_crystal": {"space_group": "P2_1/c", "primitive_cell_Å": ["5.1136 0.0000 -0.0068", "0.0000 5.1816 0.0000", "-0.8647 0.0000 5.2237"], "supercell_matrix": [[-1, 2, -1], [1, 2, 1], [2, -1, -1]], "nearest_image_Å": 12.4}, "run_times": ["a rough start in PBEsol or PBEsol+U, an HSE06 relaxation, and the couplings in HSE06 and then in the three other methods, in VASP (144 atoms): 16,979 s on 16 vCPUs (AMD EPYC)."]}